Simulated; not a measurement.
{"formula": "Sc6NiRu", "space_group": "I4/mmm", "property": "relaxed structure and formation energy", "method": {"name": "r²SCAN", "program": "dft", "known_error": "On magnetic metals in our tests, it missed measured formation enthalpies by 0.08 eV per atom and volumes by 2% on average. Its competing phases and elements may have used any of our builds. Put on one zero, their energies agreed within 0.13 meV per atom in nine of ten, but about one magnetic run in fifty ended in another state."}, "notes": ["A learned potential took the relaxation's first steps, and DFT finished it. No distortion of lower symmetry was looked for, except any that an order of spins or orbitals brings, so the crystal may be unstable against one.", "The hull is built from a list of measured and predicted phases of these elements, in the same method. Most of those were relaxed by a learned potential and then loosely by DFT, which in a few left the potential's cell as it was.", "In our tests the cohesive energies of 22 transition metals missed by 0.4 eV per atom on average, and a compound carries its elements' errors in proportion.", "The states at the Fermi level are averaged over about 0.1 eV.", "A label such as Sc1 counts that element's sites, in the structure's order.", "The formation energy is relative to hcp Sc (ferromagnetic in r²SCAN, unlike the real metal; the moments lower that metal by about 40 meV per Sc atom), ferromagnetic fcc Ni and hcp Ru.", "Our list of phases has no other structure of this formula, so none was compared.", "r²SCAN can give a metal moments that are too large, or that the real one lacks, and can choose the wrong order."], "values": {"formation_energy_eV_per_atom": -0.259, "energy_above_hull_meV_per_atom": 63, "cohesive_energy_eV_per_atom": 4.65, "band_gap_eV": 0.0, "states_at_fermi_level_per_eV_per_atom": 0.68, "unenhanced_sommerfeld_coefficient_mJ_per_K2_per_mol_of_atoms": 1.59, "density_g_per_cm3": 4.32, "volume_Å3_per_atom": 20.65, "magnetic_order": "ferromagnetic", "kind_of_order_is_decided_in_this_method": true, "net_moment_μB_per_formula_unit": 3.99, "dimensions_of_bonding": 3, "is_polar": false, "nearest_neighbours_Å": {"Sc–Ni": 2.76, "Sc–Ru": 2.76, "Sc–Sc": 3.07}, "neighbours": {"Sc1": "12 Sc (4 at 3.24, 4 at 3.30 and 4 at 3.34 Å) [cuboctahedron]", "Sc2": "2 Ni at 2.76 Å, 2 Ru at 2.76 Å and 9 Sc at 3.07 to 3.34 Å", "Ni": "8 Sc at 2.76 Å [cube]", "Ru": "8 Sc at 2.76 Å [cube]"}, "shortest_distances_of_other_pairs_Å": {"Ni–Ru": 3.24}, "lowest_mixture_of_other_formulas": [{"formula": "Sc8Ni2Ru", "space_group": "C2/m", "share_of_atoms": 0.688, "formation_energy_eV_per_atom": -0.328, "structure_is_from": "Alexandria"}, {"formula": "Sc11Ru4", "space_group": "Fm-3m", "share_of_atoms": 0.234, "formation_energy_eV_per_atom": -0.411, "structure_is_from": "the Materials Project"}, {"formula": "Sc", "share_of_atoms": 0.078}], "energy_above_that_mixture_meV_per_atom": 63}, "structure": {"cell": {"a": 4.579, "c": 15.759}, "sites": [["Sc", "4e", 0, 0, 0.2515], ["Sc", "8g", 0, 0.5, 0.0975], ["Ni", "2a", 0, 0, 0], ["Ru", "2b", 0, 0, 0.5]], "relaxed_in": "r²SCAN", "before_relaxation": {"source": "a calculated one from the Alexandria database", "space_group": "I4/mmm", "cell": {"a": 4.566, "c": 15.966}, "sites": [["Sc", "4e", 0, 0, 0.253], ["Sc", "8g", 0, 0.5, 0.0967], ["Ni", "2a", 0, 0, 0], ["Ru", "2b", 0, 0, 0.5]]}}, "run_times": {"relaxation_and_ground_state": ["The learned potential PET-OMat, first guess at the structure, which DFT may not use (8 atoms): 9 s on 4 vCPUs (Intel Xeon).", "r²SCAN single point, 12 runs: from 8 s (8 atoms, 243 k-points, light settings) to 60 s (16 atoms, 128 k-points, spin-polarised, light settings) on 4 vCPUs (AMD EPYC), summing to 5.0 min.", "r²SCAN single point, 6 runs (16 atoms, spin-polarised): from 19 s (144 k-points, light settings) to 70 s (288 k-points) on 16 vCPUs (AMD EPYC), summing to 3.6 min.", "r²SCAN relaxation, 4 runs (spin-polarised): from 14 s (8 atoms, 243 k-points, 5 steps) to 86 s (16 atoms, 256 k-points, 7 steps) on 16 vCPUs (AMD EPYC), summing to 3.5 min.", "r²SCAN single point (16 atoms, 128 k-points, spin-polarised, light settings): 47 s on 4 vCPUs (AMD EPYC).", "r²SCAN single point with band energies (8 atoms, 576 k-points, bands at 128 k-points, spin-polarised): 15 s on 16 vCPUs (AMD EPYC).", "Together these used 2.4 vCPU-hours."]}}